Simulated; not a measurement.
{"formula": "Fe4CoB2P", "space_group": "I4/mcm", "property": "Raman spectrum", "method": {"name": "harmonic modes at Γ, from force constants by displacements in r²SCAN", "program": "The DFT code, with our own scripts for the modes and their symmetries", "known_error": "In our tests on 8 metals, half of 23 measured Raman lines were met within 2.1%, but three were 13 to 15% off."}, "notes": ["Only a few kinds of bond are examined in naming a mode's motion, so it may also stretch others.", "The lines' areas aren't calculated.", "Scattering by magnons is left out.", "The k-points can move a metal's low modes far: in our tests a denser mesh raised one by half in one metal, and made a large imaginary one real in another.", "Wavevectors q are in the reciprocal axes of the conventional cell.", "The remaining notes are on the crystal's structure and ground state.", "r²SCAN puts the magnetic metals Cr, Fe and Co too low in energy beside many of their compounds, so one that has been made can seem unstable, most of all where that element is among its competing phases.", "r²SCAN can give a metal moments that are too large, or that the real one lacks, and can choose the wrong order."], "caution": "Some of these results are doubtful; see the notes after them.", "structure": {"cell": {"a": 5.398, "c": 10.393}, "sites": [["Fe", "16l", 0.1682, 0.6682, 0.14], ["Co", "4c", 0, 0, 0], ["B", "8h", 0.3795, 0.8795, 0], ["P", "4a", 0, 0, 0.25]], "relaxed_in": "r²SCAN", "starting_structure": "a calculated one from the Materials Project"}, "values": {"lines_allowed_by_symmetry": 13, "strongest_line_cm-1": null, "strongest_line_percent_of_area": null, "strongest_line_efficiency_1e-9_per_cm_per_sr": null, "total_efficiency_1e-9_per_cm_per_sr": null, "lines": [{"frequency_cm-1": 164, "symmetry": "Eg", "kinetic_energy_and_motion": "Fe 89%"}, {"frequency_cm-1": 172, "symmetry": "Eg", "kinetic_energy_and_motion": "Fe 69%, P 30%"}, {"frequency_cm-1": 187, "symmetry": "B1g", "kinetic_energy_and_motion": "Fe 99%"}, {"frequency_cm-1": 204, "symmetry": "B2g", "kinetic_energy_and_motion": "Fe 99%"}, {"frequency_cm-1": 211, "symmetry": "A1g", "kinetic_energy_and_motion": "Fe 99%"}, {"frequency_cm-1": 212, "symmetry": "Eg", "kinetic_energy_and_motion": "Fe 99%"}, {"frequency_cm-1": 285, "symmetry": "B2g", "kinetic_energy_and_motion": "Fe 99%"}, {"frequency_cm-1": 287, "symmetry": "A1g", "kinetic_energy_and_motion": "Fe 99%"}, {"frequency_cm-1": 349, "symmetry": "Eg", "kinetic_energy_and_motion": "P 59%, Fe 41%"}, {"frequency_cm-1": 517, "symmetry": "Eg", "kinetic_energy_and_motion": "B 97%; turns B₂ groups"}, {"frequency_cm-1": 534, "symmetry": "B1g", "kinetic_energy_and_motion": "B 99%; turns B₂ groups"}, {"frequency_cm-1": 626, "symmetry": "A1g", "kinetic_energy_and_motion": "B 99%; stretches B–B"}, {"frequency_cm-1": 629, "symmetry": "B2g", "kinetic_energy_and_motion": "B 98%; stretches B–B"}], "optical_modes_by_where_symmetry_allows_them": {"Raman": "3A1g + 2B1g + 3B2g + 5Eg", "infrared": "4A2u + 7Eu", "neither Raman nor infrared": "2A1u + 3A2g + 3B1u + B2u"}}, "ground_state": {"method": "r²SCAN", "program": "dft", "energy_above_hull_meV_per_atom": 59, "magnetic_order": "ferromagnetic"}, "notes_on_the_results": {"notes": ["In r²SCAN the crystal has no gap, so any laser would be in resonance.", "Its harmonic spectrum, by frozen waves, has a mode of 47i cm⁻¹ at the zone-boundary point q = (0, 0, 1), so the crystal may distort at 0 K, and all of this is for the undistorted structure. r²SCAN can invent an imaginary mode in a magnetic metal: in our test it gave a stable ferromagnet (hcp Co) a large one, in two programs."]}, "run_times": {"this_property": ["r²SCAN finite-difference Γ-point phonons with their ground state (16 atoms, 600 k-points, spin-polarised): 16 min on 16 vCPUs (AMD EPYC)."]}}